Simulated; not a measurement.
{"formula": "CaZrTeO6", "space_group": "P-31c", "property": "Seebeck coefficient against doping and temperature", "of": {"carriers": "electrons"}, "method": {"name": "Boltzmann equation at a constant relaxation time, on r²SCAN's bands with spin–orbit coupling", "program": "The DFT code and BoltzTraP2 26.3.1", "known_error": "In our only tests with gaps over 1 eV in r²SCAN, on three oxides and TiCoSb, whose gaps reach 2.2 eV, it fell short of all 14 measured coefficients, typically by a third. Our checks add no k-points between the lines that a note describes, so a value can occasionally be off by several times what they show, above all where many bands cross near an edge, as in a supercell."}, "notes": ["Each mass is that of one parabolic band with as many electrons and the same conductivity or Seebeck coefficient.", "While one sign of carrier conducts, the coefficient depends on how the relaxation time changes with energy, and not on its length. The second set of values has scattering in proportion to the density of states, which in doped crystals missed measurements by more, nearly always falling short, and sometimes had the wrong sign.", "The highest power factor is sought among the dopings of 10¹⁷ to 10²¹ per cm³ that give the coefficient the carriers' own sign, and leave the Fermi level within 0.5 eV of the gap.", "Doping only moves the Fermi level in the static crystal's bands, which is crude at 10²¹ per cm³. Phonon drag and polarons are left out, and whether the crystal can be so doped or so heated isn't calculated.", "The remaining notes are on the crystal's structure and ground state.", "The crystal lies 43 meV per atom above another structure of this formula, one from our own calculations in space group Pna2_1.", "The gap in r²SCAN is typically 20 to 30% too narrow, by our tests."], "caution": "Some of these results are doubtful; see the notes after them.", "values": {"net_doping_per_cm3": [1e+18, 1e+19, 1e+20, 1e+21], "seebeck_coefficient_microvolt_per_K": {"300 K": [-559, -364, -188, -44], "600 K": [-654, -456, -261, -82], "900 K": [-695, -497, -300, -109]}, "seebeck_coefficient_with_scattering_by_density_of_states_microvolt_per_K": {"300 K": [-461, -267, -114, -31], "600 K": [-589, -392, -207, -55], "900 K": [-647, -449, -256, -76]}, "seebeck_coefficient_by_axis_microvolt_per_K": {"a": {"300 K": [-564, -369, -192, -45], "600 K": [-656, -458, -263, -82], "900 K": [-696, -498, -301, -109]}, "c": {"300 K": [-482, -286, -102, 21], "600 K": [-562, -364, -169, -37], "900 K": [-630, -432, -239, -128]}}, "conductivity_over_relaxation_time_1e18_per_ohm_m_s": {"300 K": [0.028, 0.27, 2.5, 20], "600 K": [0.023, 0.23, 2.2, 18], "900 K": [0.019, 0.19, 1.9, 15]}, "conductivity_over_relaxation_time_by_axis_1e18_per_ohm_m_s": {"a": {"300 K": [0.039, 0.39, 3.7, 29], "600 K": [0.033, 0.33, 3.2, 27], "900 K": [0.028, 0.28, 2.8, 23]}, "c": {"300 K": [0.0046, 0.043, 0.29, 0.37], "600 K": [0.0019, 0.018, 0.15, 0.41], "900 K": [0.0011, 0.011, 0.094, 0.45]}}, "fermi_level_above_the_conduction_band_bottom_eV": {"300 K": [-0.09, -0.03, 0.04, 0.19], "600 K": [-0.26, -0.14, -0.01, 0.18], "900 K": [-0.45, -0.27, -0.08, 0.15]}, "conductivity_mass_in_electron_masses": {"300 K": [1.0, 1.0, 1.1, 1.4], "600 K": [1.2, 1.2, 1.3, 1.6], "900 K": [1.5, 1.5, 1.5, 1.8]}, "seebeck_mass_in_electron_masses": {"300 K": [1.7, 1.7, 1.9, 1.5], "600 K": [1.7, 1.7, 1.7, 1.4], "900 K": [1.6, 1.6, 1.6, 1.3]}, "highest_power_factor_over_relaxation_time_1e10_W_per_m_K2_s": {"300 K": 9.7, "600 K": 19, "900 K": 24}, "doping_at_that_power_factor_per_cm3": {"300 K": 2e+20, "600 K": 3e+20, "900 K": 4e+20}, "seebeck_coefficient_at_that_power_factor_microvolt_per_K": {"300 K": -144, "600 K": -171, "900 K": -180}, "gap_of_these_bands_eV": 3.84}, "structure": {"cell": {"a": 5.378, "c": 9.818}, "sites": [["Ca", "2b", 0, 0, 0], ["Zr", "2c", "1/3", "2/3", 0.25], ["Te", "2d", "2/3", "1/3", 0.25], ["O", "12i", 0.0247, 0.3799, 0.6407]], "relaxed_in": "r²SCAN", "starting_structure": "a calculated one from the Alexandria database"}, "ground_state": {"method": "r²SCAN", "program": "dft", "energy_above_hull_meV_per_atom": 43, "magnetic_order": "none"}, "notes_on_the_results": {"notes": ["The bands have a gap of 3.84 eV, against a gap of 3.83 eV without spin–orbit coupling.", "Within 0.3 eV of their bottom, the conduction bands have minima at Γ (one valley) and at Γ (one valley, 0.04 eV higher).", "The sums count the calculated bands' states within 1.2 eV of the band edges, with BoltzTraP2's limit on the Fermi function's argument (fd._FD_XMAX) set to 60. For the second set, our script finds the mean squared velocity at each energy in bins of 0.005 meV, on up to eight randomly shifted k-meshes.", "BoltzTraP2 interpolated the bands from 182 k-points that symmetry leaves distinct, and misses further points near the edges by about 2 meV. The crystal's lattice planes lie up to 9.8 Å apart, so each k-point near a band edge was put on a line of 16 across the zone, at right angles to those planes. As a check, the sums were repeated with lines of half as many, and with a Fourier series that is smoother from one line to the next, each time with other random shifts. That changes the given tables of Seebeck coefficients and conductivities by 4% or less, with a coefficient's size taken as at least 86 μV/K and at most 500.", "The values without an axis are for grains of all orientations side by side. It can conduct under 5% as well along c as it does at best, so the coefficient there is of little use."]}, "run_times": {"this_property": ["r²SCAN+SOC single point with band energies, 2 runs (18 atoms, 48 k-points): 26 s (bands at 28 k-points) and 38 s (bands at 74 k-points) on 16 vCPUs (Intel Xeon).", "r²SCAN+SOC single point with band energies (18 atoms, 48 k-points, bands at 126 k-points): 77 s on 16 vCPUs (Intel Xeon).", "BoltzTraP2, band interpolation and Boltzmann transport, 3 runs (18 atoms, 16 bands): from 43 s (94 irreducible k-points) to 47 s (182 irreducible k-points) on 4 vCPUs (Intel Xeon), summing to 2.2 min.", "BoltzTraP2, band interpolation and search for valleys (18 atoms, 16 bands, 62 irreducible k-points): 2 s on 4 vCPUs (AMD EPYC).", "Together these used 47 vCPU-minutes."]}}